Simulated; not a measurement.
{"formula": "Pd9Ga2Bi", "space_group": "P4/mmm", "property": "relaxed structure and formation energy", "method": {"name": "r²SCAN", "program": "our DFT code", "known_error": "On alloys and other crystals with few anions or none in our tests, it missed measured formation enthalpies by 0.05 eV per atom and volumes by 1.5% on average. Its competing phases and elements may have used any of our builds. Put on one zero, their energies agreed within 0.13 meV per atom in nine of ten, but about one magnetic run in fifty ended in another state."}, "notes": ["A learned potential took the relaxation's first steps, and DFT finished it. No distortion of lower symmetry was looked for, except any that an order of spins or orbitals brings, so the crystal may be unstable against one.", "The values with spin–orbit coupling rest on a further run, with no atom moved. All the others leave it out. In our tests on six compounds, our DFT code and VASP differed by 0.01 eV per atom on average in the coupling's effect on the formation energy.", "The hull is built from a list of measured and predicted phases of these elements, in the same method. Most of those were relaxed by a learned potential and then loosely by DFT, which in a few left the potential's cell as it was.", "In our tests the cohesive energies of 22 transition metals missed by 0.4 eV per atom on average, and a compound carries its elements' errors in proportion.", "Without spin–orbit coupling, which lowers free atoms of Tl, Pb, Bi and Po, the cohesive energy is too high.", "The states at the Fermi level are averaged over about 0.1 eV.", "A label such as Pd1 counts that element's sites, in the structure's order.", "The formation energy is relative to fcc Pd (ferromagnetic in r²SCAN, unlike the real metal; the moments lower that metal by about 10 meV per Pd atom), α-Ga and rhombohedral Bi.", "Our list of phases has no other structure of this formula, so none was compared."], "structure": {"cell": {"a": 3.981, "c": 11.731}, "sites": [["Pd", "1a", 0, 0, 0], ["Pd", "2e", 0, 0.5, 0.5], ["Pd", "2g", 0, 0, 0.3395], ["Pd", "4i", 0, 0.5, 0.1808], ["Ga", "2h", 0.5, 0.5, 0.3438], ["Bi", "1c", 0.5, 0.5, 0]], "relaxed_in": "r²SCAN", "before_relaxation": {"source": "a calculated one from the Alexandria database", "space_group": "P4/mmm", "cell": {"a": 4.014, "c": 11.871}, "sites": [["Pd", "1a", 0, 0, 0], ["Pd", "2e", 0, 0.5, 0.5], ["Pd", "2g", 0, 0, 0.3389], ["Pd", "4i", 0, 0.5, 0.18], ["Ga", "2h", 0.5, 0.5, 0.344], ["Bi", "1c", 0.5, 0.5, 0]]}}, "values": {"formation_energy_eV_per_atom": -0.389, "energy_above_hull_meV_per_atom": 32, "cohesive_energy_eV_per_atom": 4.13, "band_gap_eV": 0.0, "states_at_fermi_level_per_eV_per_atom": 0.68, "unenhanced_sommerfeld_coefficient_mJ_per_K2_per_mol_of_atoms": 1.6, "density_g_per_cm3": 11.67, "volume_Å3_per_atom": 15.49, "magnetic_order": "none", "formation_energy_with_spin_orbit_eV_per_atom": -0.37, "band_gap_with_spin_orbit_eV": 0.0, "states_at_fermi_level_with_spin_orbit_per_eV_per_atom": 0.64, "dimensions_of_bonding": 3, "is_polar": false, "nearest_neighbours_Å": {"Pd–Ga": 2.71, "Pd–Pd": 2.73, "Pd–Bi": 2.82}, "neighbours": {"Pd1": "4 Bi at 2.82 Å and 8 Pd at 2.91 Å [cuboctahedron]", "Pd2": "4 Ga at 2.71 Å and 8 Pd (4 at 2.74 and 4 at 2.82 Å) [cuboctahedron]", "Pd3": "8 Pd (4 at 2.73 and 4 at 2.74 Å) and 4 Ga at 2.82 Å [cuboctahedron]", "Pd4": "8 Pd (2 at 2.73, 4 at 2.82 and 2 at 2.91 Å), 2 Ga at 2.76 Å and 2 Bi at 2.91 Å [cuboctahedron]", "Ga": "12 Pd (4 at 2.71, 4 at 2.76 and 4 at 2.82 Å) [cuboctahedron]", "Bi": "12 Pd (4 at 2.82 and 8 at 2.91 Å) [cuboctahedron]"}, "shortest_distances_of_other_pairs_Å": {"Ga–Ga": 3.66, "Bi–Bi": 3.98}, "lowest_mixture_of_other_formulas": [{"formula": "Pd13Ga5", "space_group": "C2/m", "share_of_atoms": 0.6, "formation_energy_eV_per_atom": -0.558, "structure_is_from": "the Materials Project"}, {"formula": "Pd5Bi", "space_group": "C2/m", "share_of_atoms": 0.2, "formation_energy_eV_per_atom": -0.195, "structure_is_from": "Alexandria"}, {"formula": "Pd3Bi", "space_group": "Pmma", "share_of_atoms": 0.2, "formation_energy_eV_per_atom": -0.239, "structure_is_from": "the Materials Project"}], "energy_above_that_mixture_meV_per_atom": 32}, "notes_on_the_results": {"notes": ["No lower state came from starting with parallel spins."]}, "run_times": {"relaxation_and_ground_state": ["The learned potential PET-MAD, first guess at the structure, which DFT may not use (12 atoms): 13 s on 4 vCPUs (Intel Xeon).", "Our DFT code, r²SCAN single point, 5 runs (12 atoms): from 11 s (243 k-points, light settings) to 23 s (486 k-points) on 4 vCPUs (AMD EPYC), summing to 87 s.", "Our DFT code, r²SCAN relaxation (12 atoms, 196 k-points, 5 steps): 9 s on 16 vCPUs (AMD EPYC).", "Our DFT code, r²SCAN single point with band energies (12 atoms, 256 k-points, bands at 126 k-points): 17 s on 16 vCPUs (AMD EPYC).", "Our DFT code, r²SCAN single point with density of states (12 atoms, 150 k-points, 1,200-point k-mesh for the density of states): 15 s on 16 vCPUs (AMD EPYC).", "Our DFT code, r²SCAN+SOC single point with density of states (12 atoms, 150 k-points, 1,200-point k-mesh for the density of states): 40 s on 16 vCPUs (AMD EPYC).", "Together these used 28 vCPU-minutes."]}}